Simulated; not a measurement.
{"formula": "YSc3Hf", "space_group": "P-1", "property": "magnetic moments under pressure", "method": {"name": "r²SCAN, from cells of slightly less and more volume with the shape and atoms relaxed, at 0 K", "program": "dft", "known_error": "In our tests of r²SCAN on three strongly magnetic metals, the net moment's fall with pressure was within 12% of the measured one in two of them, but three times too small in YFe₂, and in 29 crystals whose d ln m/d ln V was 1 or more, another meta-GGA found no magnetic order in half, and typically differed by a factor of two in the rest."}, "notes": ["The values leave out spin–orbit coupling.", "The remaining notes are on the crystal's structure and ground state.", "r²SCAN can give a metal moments that are too large, or that the real one lacks, and can choose the wrong order."], "caution": "The crystal's structure or ground state is in some doubt; see the notes after the results.", "structure": {"cell": {"a": 5.853, "b": 6.274, "c": 7.755, "alpha": 102.87, "beta": 111.67, "gamma": 90.21}, "sites": [["Y", "2i", 0.095, 0.2465, 0.0073], ["Sc", "2i", 0.1208, 0.149, 0.4141], ["Sc", "2i", 0.2952, 0.6712, 0.4078], ["Sc", "2i", 0.3203, 0.56, 0.7969], ["Hf", "2i", 0.4776, 0.0506, 0.8051]], "relaxed_in": "r²SCAN", "starting_structure": "a calculated one from the Alexandria database"}, "values": {"log_moment_slope_with_log_volume": 0.18, "hydrostatic_bulk_modulus_GPa": 59.2}, "ground_state": {"method": "r²SCAN", "program": "dft", "energy_above_hull_meV_per_atom": 72, "magnetic_order": "antiferromagnetic", "kind_of_order_is_decided_in_this_method": false}, "notes_on_the_results": {"notes": ["With 2% less and more volume (steps of 0.02 in ln V), and the shape and atoms relaxed, in the same magnetic order, the pressure changes by +1.22 and −1.14 GPa, which is a bulk modulus of 59.2 GPa. Each 1% of volume changes a by 0.33%, b by 0.37% and c by 0.32%, and the angles too.", "The integral of the spin density's size, which is 0.32 μB per atom, changes by −0.40% when squeezed and by +0.32% when stretched, so d ln m/d ln V is 0.18.", "The remaining notes are on the crystal's structure and ground state.", "The magnetic order is undecided, since the lowest states are too close to rank with confidence."]}, "run_times": {"this_property": ["r²SCAN relaxation in a fixed cell, 9 runs (20 atoms, 192 k-points, spin-polarised): from 4.9 min (1 step) to 14 min (4 steps) on 16 vCPUs (Intel Xeon), summing to 87 min."]}}